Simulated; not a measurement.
{"formula": "Co2AlSi2", "space_group": "P-3m1", "property": "shifts of the vibrations at Γ with pressure", "method": {"name": "harmonic modes at Γ, from force constants by perturbation theory in r²SCAN, in cells with 2% less and more volume, with the shape and atoms relaxed", "program": "The DFT code, with our own scripts for the modes and their slopes", "known_error": "In our only test on a metal, Sb, the slope was nearly twice the measured one, while in 14 insulators without moments, half of 62 measured slopes, all under 10 cm⁻¹ per GPa, were met within 0.4."}, "notes": ["A Grüneisen parameter is −d ln ν/d ln V, and a slope is that times the frequency over the bulk modulus, both at zero pressure and 0 K.", "In our tests, two codes' Grüneisen parameters differed by up to 0.15 for lines above 170 cm⁻¹, and mostly by up to 0.4 for those from 90 to 150, and none under 90 was compared.", "The k-points can move a metal's low modes far: in our tests a denser mesh raised one by half in one metal, and made a large imaginary one real in another.", "The remaining notes are on the crystal's structure and ground state.", "A real form can lie above another if it is made at high pressure or temperature. DFT can also misrank two forms, as r²SCAN puts rutile above anatase, and hcp Co above bcc.", "r²SCAN puts the magnetic metals Cr, Fe and Co too low in energy beside many of their compounds, so one that has been made can seem unstable, most of all where that element is among its competing phases."], "caution": "Some of these results are doubtful; see the notes after them.", "structure": {"cell": {"a": 3.894, "c": 4.583}, "sites": [["Co", "2d", "1/3", "2/3", 0.1618], ["Al", "1a", 0, 0, 0], ["Si", "2d", "1/3", "2/3", 0.6519]], "relaxed_in": "r²SCAN", "starting_structure": "a calculated one from the Materials Project"}, "values": {"highest_mode_slope_cm-1_per_GPa": 3.7, "highest_mode_gruneisen_parameter": 1.62, "least_gruneisen_parameter_of_modes_from_50_cm-1": 1.32, "modes": [{"frequency_cm-1": 222, "symmetry": "Eg", "allowed_in": "Raman", "gruneisen_parameter": 1.92, "slope_cm-1_per_GPa": 2.2, "kinetic_energy_and_motion": "Co 74%, Si 26%"}, {"frequency_cm-1": 246, "symmetry": "Eu", "allowed_in": "infrared", "gruneisen_parameter": 2.36, "slope_cm-1_per_GPa": 3.0, "kinetic_energy_and_motion": "Si 70%, Co 29%; stretches Co–Si"}, {"frequency_cm-1": 247, "symmetry": "A2u", "allowed_in": "infrared", "gruneisen_parameter": 1.32, "slope_cm-1_per_GPa": 1.7, "kinetic_energy_and_motion": "Al 84%, Co 15%"}, {"frequency_cm-1": 288, "symmetry": "A1g", "allowed_in": "Raman", "gruneisen_parameter": 1.51, "slope_cm-1_per_GPa": 2.2, "kinetic_energy_and_motion": "Co 85%"}, {"frequency_cm-1": 300, "symmetry": "Eg", "allowed_in": "Raman", "gruneisen_parameter": 2.4, "slope_cm-1_per_GPa": 3.7, "kinetic_energy_and_motion": "Si 74%, Co 26%; stretches Co–Si"}, {"frequency_cm-1": 419, "symmetry": "Eu", "allowed_in": "infrared", "gruneisen_parameter": 1.72, "slope_cm-1_per_GPa": 3.7, "kinetic_energy_and_motion": "Al 86%"}, {"frequency_cm-1": 425, "symmetry": "A2u", "allowed_in": "infrared", "gruneisen_parameter": 1.58, "slope_cm-1_per_GPa": 3.5, "kinetic_energy_and_motion": "Si 71%, Co 26%; stretches Co–Si"}, {"frequency_cm-1": 441, "symmetry": "A1g", "allowed_in": "Raman", "gruneisen_parameter": 1.62, "slope_cm-1_per_GPa": 3.7, "kinetic_energy_and_motion": "Si 85%; stretches Co–Si"}], "bulk_modulus_GPa": 195, "percent_change_of_axes_for_1_percent_of_volume": {"a": 0.37, "c": 0.25}}, "ground_state": {"method": "r²SCAN", "program": "dft", "energy_above_hull_meV_per_atom": 31, "magnetic_order": "none"}, "notes_on_the_results": {"notes": ["If it's really a metal, free electrons largely hide the infrared lines.", "A separate calculation of its harmonic spectrum, by frozen waves, found no imaginary mode at its own wavevectors.", "The remaining notes are on the crystal's structure and ground state.", "The crystal lies 31 meV per atom above another structure of this formula, one from our own calculations in space group P3m1."]}, "run_times": {"this_property": ["r²SCAN relaxation in a fixed cell, 5 runs (5 atoms, 1,859 k-points): from 5 s (1 step) to 12 s (4 steps) on 16 vCPUs (AMD EPYC), summing to 40 s.", "r²SCAN DFPT Γ-point phonons with their ground state, 3 runs (5 atoms, 1,859 k-points): 1.7 to 2.5 min each on 16 vCPUs (AMD EPYC), summing to 5.9 min.", "Together these used 1.7 vCPU-hours."]}}